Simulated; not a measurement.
{"formula": "K2Ca2SbP", "space_group": "P4mm", "property": "band gap", "method": {"name": "HSE06, without phonons or spin–orbit coupling, but for the values that name the coupling", "program": "dft", "known_error": "In our tests on 150 semiconductors to which it gave 1 to 4 eV, HSE06 missed the measured gap by 0.3 eV on average, and was up to about 1 eV too narrow in ionic ones."}, "notes": ["The change that spin–orbit coupling makes to the gap is from HSE06 made self-consistent with it.", "In our tests on 16 gaps under 4 eV, HSE06 with the coupling was 0.2 eV narrower than measured on average, and it can be 1 eV narrower in an ionic crystal."], "values": {"band_gap_eV": 2.2, "gap_type": "indirect", "valence_top_at": "X", "conduction_bottom_at": "Γ", "least_direct_gap_eV": 2.24, "least_direct_gap_at": "Γ", "band_gap_with_spin_orbit_eV": 2.08, "gap_type_with_spin_orbit": "direct, or nearly so", "least_direct_gap_with_spin_orbit_eV": 2.08}, "structure": {"cell": {"a": 5.129, "c": 7.873}, "sites": [["K", "1a", 0, 0, 0], ["K", "1b", 0.5, 0.5, 0.2555], ["Ca", "2c", 0.5, 0, 0.6507], ["Sb", "1a", 0, 0, 0.4274], ["P", "1b", 0.5, 0.5, 0.8222]], "relaxed_in": "r²SCAN+rVV10", "starting_structure": "a calculated one from the Open Quantum Materials Database"}, "ground_state": {"method": "r²SCAN+rVV10", "program": "dft", "energy_above_hull_meV_per_atom": 31, "band_gap_eV": 1.95, "band_gap_with_spin_orbit_eV": 1.84, "magnetic_order": "none"}, "run_times": {"this_property": ["HSE06 single point with band energies (6 atoms, 75 k-points, bands at 5 k-points): 16 s on 16 vCPUs (Intel Xeon).", "HSE06 single point (6 atoms, 32 k-points): 9 s on 16 vCPUs (Intel Xeon).", "HSE06+SOC single point (6 atoms, 32 k-points): 59 s on 16 vCPUs (Intel Xeon).", "Together these used 22 vCPU-minutes."]}}